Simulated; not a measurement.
{"formula": "BaSc2Si3O10", "space_group": "P2_1/m", "property": "Seebeck coefficient against doping and temperature", "of": {"carriers": "holes"}, "method": {"name": "Boltzmann equation at a constant relaxation time, on r²SCAN's bands with spin–orbit coupling", "program": "The DFT code and BoltzTraP2 26.3.1", "known_error": "In our only tests with gaps over 1 eV in r²SCAN, on three oxides and TiCoSb, whose gaps reach 2.2 eV, it fell short of all 14 measured coefficients, typically by a third. Our checks add no k-points between the lines that a note describes, so a value can occasionally be off by several times what they show, above all where many bands cross near an edge, as in a supercell."}, "notes": ["Each mass is that of one parabolic band with as many holes and the same conductivity or Seebeck coefficient.", "The values without an axis are for grains of all orientations side by side. In so low a symmetry the axes are the conductivity's principal ones, which are found anew at each doping and temperature.", "While one sign of carrier conducts, the coefficient depends on how the relaxation time changes with energy, and not on its length. The second set of values has scattering in proportion to the density of states, which in doped crystals missed measurements by more, nearly always falling short, and sometimes had the wrong sign.", "Doping only moves the Fermi level in the static crystal's bands, which is crude at 10²¹ per cm³. Phonon drag and polarons are left out, and whether the crystal can be so doped or so heated isn't calculated.", "The remaining notes are on the crystal's structure and ground state.", "The gap in r²SCAN is typically 20 to 30% too narrow, by our tests."], "caution": "Some of these results are doubtful; see the notes after them.", "structure": {"cell": {"a": 5.281, "b": 11.948, "c": 6.602, "beta": 107.19}, "sites": [["Ba", "2e", 0.2396, 0.25, 0.4758], ["Sc", "4f", 0.1518, 0.6018, 0.1777], ["Si", "2e", 0.427, 0.25, 0.0121], ["Si", "4f", 0.3028, 0.5537, 0.7104], ["O", "2e", 0.1238, 0.25, 0.8614], ["O", "2e", 0.6539, 0.25, 0.8928], ["O", "4f", 0.102, 0.5424, 0.8577], ["O", "4f", 0.1482, 0.6116, 0.4865], ["O", "4f", 0.4566, 0.0608, 0.6989], ["O", "4f", 0.4587, 0.1424, 0.1686]], "relaxed_in": "r²SCAN", "starting_structure": "a measured one from the Crystallography Open Database"}, "values": {"net_doping_per_cm3": [1e+18, 1e+19, 1e+20, 1e+21], "seebeck_coefficient_microvolt_per_K": {"300 K": [706, 508, 311, 127], "600 K": [781, 582, 384, 189], "900 K": [821, 623, 425, 228]}, "seebeck_coefficient_with_scattering_by_density_of_states_microvolt_per_K": {"300 K": [655, 457, 260, 76], "600 K": [737, 538, 340, 147], "900 K": [787, 589, 391, 196]}, "seebeck_coefficient_by_axis_microvolt_per_K": {"best conducting": {"300 K": [700, 502, 305, 119], "600 K": [766, 567, 369, 172], "900 K": [802, 604, 405, 207]}, "second": {"300 K": [null, null, null, null], "600 K": [null, null, null, null], "900 K": [null, null, null, null]}, "third": {"300 K": [731, 533, 336, 152], "600 K": [805, 606, 408, 212], "900 K": [839, 641, 442, 244]}}, "conductivity_over_relaxation_time_1e18_per_ohm_m_s": {"300 K": [0.0044, 0.044, 0.43, 3.6], "600 K": [0.0026, 0.026, 0.25, 2.2], "900 K": [0.0017, 0.017, 0.17, 1.6]}, "conductivity_over_relaxation_time_by_axis_1e18_per_ohm_m_s": {"best conducting": {"300 K": [0.0071, 0.071, 0.69, 5.6], "600 K": [0.0038, 0.038, 0.38, 3.2], "900 K": [0.0024, 0.024, 0.23, 2.1]}, "second": {"300 K": [null, null, null, null], "600 K": [null, null, null, null], "900 K": [null, null, null, null]}, "third": {"300 K": [0.0023, 0.023, 0.23, 2.1], "600 K": [0.0017, 0.017, 0.17, 1.5], "900 K": [0.0012, 0.012, 0.12, 1.2]}}, "fermi_level_below_the_valence_band_top_eV": {"300 K": [-0.16, -0.1, -0.04, 0.04], "600 K": [-0.38, -0.26, -0.14, -0.01], "900 K": [-0.62, -0.44, -0.26, -0.07]}, "conductivity_mass_in_electron_masses": {"300 K": [6.3, 6.4, 6.5, 7.9], "600 K": [11, 11, 11, 13], "900 K": [16, 16, 16, 18]}, "seebeck_mass_in_electron_masses": {"300 K": [5.2, 5.2, 5.2, 4.8], "600 K": [4.6, 4.6, 4.6, 4.4], "900 K": [4.2, 4.2, 4.2, 4.1]}, "highest_power_factor_over_relaxation_time_1e10_W_per_m_K2_s": {"300 K": 6.4, "600 K": 8.0, "900 K": 8.2}, "doping_at_that_power_factor_per_cm3": {"300 K": 5e+20, "600 K": 1e+21, "900 K": 1e+21}, "seebeck_coefficient_at_that_power_factor_microvolt_per_K": {"300 K": 176, "600 K": 189, "900 K": 228}, "gap_of_these_bands_eV": 5.42}, "ground_state": {"method": "r²SCAN", "program": "dft", "energy_above_hull_meV_per_atom": 0, "magnetic_order": "none"}, "notes_on_the_results": {"notes": ["The holes are so heavy that they may hop rather than move in bands, which the calculation assumes.", "The bands have a gap of 5.42 eV, against a gap of 5.42 eV without spin–orbit coupling.", "Within 0.3 eV of their top, the valence bands have maxima at Γ (one valley), at the zone-boundary point k = (0, 0.5, 0) (one valley, 0.05 eV lower), at a point near k = (0.24, 0, 0.32) (2 valleys, 0.17 eV lower) and at the zone-boundary point k = (0, 0.5, 0.5) (one valley, 0.20 eV lower). Here k is in the reciprocal axes of the conventional cell. Valleys with a barrier of under 15 meV between them count as one. Where two bands cross, the interpolation can make the crossing look like a valley.", "The sums count the calculated bands' states within 1.2 eV of the band edges, with BoltzTraP2's limit on the Fermi function's argument (fd._FD_XMAX) set to 60. For the second set, our script finds the mean squared velocity at each energy in bins of 0.005 meV, on up to eight randomly shifted k-meshes.", "BoltzTraP2 interpolated the bands from 306 k-points that symmetry leaves distinct, and misses further points near the edges by about 1 meV. The crystal's lattice planes lie up to 11.9 Å apart, so each k-point near a band edge was put on a line of 16 across the zone, at right angles to those planes. As a check, the sums were repeated with lines of half as many, and with a Fourier series that is smoother from one line to the next, each time with other random shifts. That changes the given tables of Seebeck coefficients and conductivities by 5% or less, with a coefficient's size taken as at least 86 μV/K and at most 500. Any that it changes by over 5%, or doesn't give, is null, as is an axis's coefficient wherever its conductivity is. So is any mass or power factor that rests on one, or itself changes by over 10%, or whose best doping isn't settled.", "The highest power factor is sought among the dopings of 10¹⁷ to 10²¹ per cm³ that give the coefficient the carriers' own sign, and leave the Fermi level within 0.5 eV of the gap. At 600 and 900 K it is still rising at one of those limits."]}, "run_times": {"this_property": ["r²SCAN+SOC single point with band energies, 2 runs (32 atoms, 24 k-points): 46 s (bands at 39 k-points) and 57 s (bands at 49 k-points) on 16 vCPUs (AMD EPYC).", "r²SCAN+SOC single point with band energies, 2 runs (32 atoms, 24 k-points, bands at 132 k-points): 4.0 to 5.1 min each on 16 vCPUs (Intel Xeon).", "BoltzTraP2, band interpolation and Boltzmann transport, 3 runs (32 atoms, 30 bands): from 29 s (170 irreducible k-points) to 51 s (306 irreducible k-points) on 4 vCPUs (AMD EPYC), summing to 2.1 min.", "BoltzTraP2, band interpolation and search for valleys (32 atoms, 30 bands, 48 irreducible k-points): 3 s on 4 vCPUs (AMD EPYC).", "Together these used 3.0 vCPU-hours."]}}